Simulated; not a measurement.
{"formula": "YHBrCl", "space_group": "R3m", "property": "band gap", "method": {"name": "HSE06, without phonons or spin–orbit coupling, but for the values that name the coupling", "program": "dft"}, "notes": ["Coordinates of k are in the reciprocal axes of the conventional cell."], "values": {"band_gap_eV": 4.99, "gap_type": "direct", "valence_top_at": "zone-boundary point k = (0, 0, 1.5)", "conduction_bottom_at": "zone-boundary point k = (0, 0, 1.5)", "least_direct_gap_eV": 4.99, "band_gap_with_spin_orbit_eV": 4.93}, "structure": {"cell": {"a": 3.773, "c": 20.257}, "sites": [["Y", "3a", 0, 0, 0], ["H", "3a", 0, 0, 0.3343], ["Br", "3a", 0, 0, 0.762], ["Cl", "3a", 0, 0, 0.5813]], "relaxed_in": "r²SCAN+rVV10", "starting_structure": "a calculated one from the Alexandria database"}, "ground_state": {"method": "r²SCAN+rVV10", "program": "dft", "energy_above_hull_meV_per_atom": 2, "band_gap_eV": 4.36, "magnetic_order": "none"}, "notes_on_the_results": {"notes": ["The gap with spin–orbit coupling is HSE06's, less the 0.06 eV that the coupling takes from the gap in r²SCAN on this structure."], "on_the_method": {"known_error": "In our tests on ten ionic halides to which it gave 4 to 6 eV, HSE06 was 1.1 to 2.6 eV narrower than the measured band gap."}}, "run_times": {"this_property": ["HSE06 single point with band energies (4 atoms, 64 k-points, bands at 2 k-points): 7 s on 16 vCPUs (AMD EPYC).", "r²SCAN single point, 2 runs (4 atoms): 4 s (108 k-points) and 6 s (500 k-points) on 4 vCPUs (AMD EPYC).", "r²SCAN single point with band energies, 2 runs (4 atoms, 108 k-points): 4 s (bands at 15 k-points) and 6 s (bands at 96 k-points) on 4 vCPUs (AMD EPYC).", "r²SCAN+SOC single point with band energies (4 atoms, 108 k-points, with a search for the band edges over many further k-points): 14 s on 4 vCPUs (AMD EPYC).", "Together these used 4.1 vCPU-minutes.", "Of these, the runs added for a study of the band edges with spin–orbit coupling (methods run: r²SCAN, r²SCAN+SOC) used 2.3 vCPU-minutes.", "A calculation may also rest on runs that weren't added for it."]}}